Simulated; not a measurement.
{"material": "MoB on AlAs(001)", "family": "metallic compounds on III–V and II–VI semiconductors", "design": {"semiconductor": "AlAs", "face": "(001)", "contact": "MoB"}, "name": "MoB on AlAs(001)", "semiconductor": "AlAs", "semiconductor_face": "(001)", "contact": "MoB", "contact_structure": "relaxed from COD 9008953", "contact_space_group": "I4_1/amd", "spin": "none, so any magnetic order is left out", "terminating_element": null, "segregated_element": null, "method": "Periodic cells of alternating semiconductor and contact, each with two interfaces and its own orientation of the contact, which takes the strain. The learned potential PET-MAD chose each cell's endings and arrangement. Our DFT code then relaxed all but the semiconductor's middle in r²SCAN (PAW, 480 eV). A barrier joins r²SCAN's Fermi level to the bulk's HSE06 band edges through the electrostatic potential in that middle, with spin–orbit coupling in the valence edge. It and the interface energy are means of the cell's two interfaces. The interface energy is against the bulk semiconductor and the strained contact, whose strain energy is the learned potential's, at the chemical potentials given, which are in the middle of any range that is left free, and against the pure element for any added atoms. That with no reservoir has each cell at the potentials that favour it least, of those that the two crystals allow. A relaxation has settled once its forces are under 0.12 eV/Å and the next step promises under 0.03 eV, or once they are under 0.35 eV/Å and two steps have gained under 0.03 eV.", "check_against_measurements": {"summary": "This method failed its comparison with measurements on such contacts. Against 47 published barriers of cleanly laid contacts on III–V crystals, nearly all pure metals and two on an antimony-covered face, it was 0.30 eV off (root mean square), and 0.19 eV too low on average. The difference between two contacts on one crystal was 0.22 eV off, which is worse than the 0.17 eV of predicting none, though the difference between two semiconductors under one metal did beat that. These compounds, the ordered alloys and interface energies are unchecked. So these values are this method's, and aren't known to be a real contact's.", "properties": {}}, "notes": ["with one cell, the barrier is that of the arrangement found, and another search could give a different one", "arsenic's chemical potential is against its layers as r²SCAN relaxed them, which lie much further apart than in grey arsenic", "every interface is clean and at 0 K; the search lets the outer 3 to 4 Å of each crystal mix, which for a reactive metal can take up most or all of the contact, as that may be only 11 Å thick", "the search is short and can miss the lowest arrangement, and the barriers have no image lowering or band bending", "the k-mesh is shifted to leave out the zone's centre, so states at a band's very edge aren't sampled; a negative barrier means that the Fermi level lies in the band, and its size is rough", "VASP supplied the band edges' small steps from the k-mesh to the true extrema, and the spin–orbit shift"], "caution": "Some of these results are doubtful; see the notes after them.", "electron_barrier_eV": 1.01, "hole_barrier_eV": 0.98, "hse06_band_gap_eV": 1.99, "interface_energy_J_per_m2": 2.07, "interface_energy_with_no_reservoir_J_per_m2": 2.56, "values_are": "means over the cells", "cells_without_a_result": 0, "barrier_standard_error_eV": 0.14, "barrier_standard_error_is": "from the 0.14 eV by which such a contact's cells usually scatter", "chemical_potentials_against_the_elements_eV": {"Al": -0.63, "As": -0.63, "Mo": -0.53, "B": -0.53}, "cells": [{"contact_face": "(001)", "contact_strains_percent": [1.8, 1.8], "area_angstrom2": 80.6, "formula": "Al40As47B63Mo64", "electron_barrier_eV": 1.01, "hole_barrier_eV": 0.98, "interface_energy_J_per_m2": 2.07, "rough_electron_barriers_at_the_semiconductors_upper_and_lower_faces_from_the_field_in_its_middle_eV": [1.07, 0.96], "k_mesh": [4, 4, 1], "largest_force_eV_per_angstrom": 0.087, "relaxation_settled": true, "thickest_mixed_layer_angstrom": 0.0, "contact_atoms": 127, "contact_atoms_over_3.6_angstrom_from_the_semiconductors": 92, "structure_from_the_learned_potential": {"lattice_angstrom": [[4.014, 8.028, 0.0], [-8.028, 4.014, 0.0], [1.949, 3.019, 41.072]], "species": ["Mo", "Mo", "Mo", "Mo", "Mo", "Mo", "Mo", "Mo", "B", "B", "B", "B", "B", "B", "B", "B", "B", "B", "B", "B", "B", "B", "B", "B", "Mo", "Mo", "Mo", "Mo", "Mo", "Mo", "Mo", "Mo", "As", "As", "As", "As", "As", "As", "Al", "Al", "Al", "Al", "Al", "As", "As", "As", "As", "As", "Al", "Al", "Al", "Al", "Al", "As", "As", "As", "As", "As", "Al", "Al", "Al", "Al", "Al", "As", "As", "As", "As", "As", "Al", "Al", "Al", "Al", "Al", "As", "As", "As", "As", "As", "Al", "Al", "Al", "Al", "Al", "As", "As", "As", "As", "As", "Al", "Al", "Al", "Al", "Al", "As", "As", "As", "As", "As", "Al", "Al", "Al", "Al", "Al", "As", "As", "As", "As", "As", "Al", "Al", "Al", "Al", "Al", "As", "As", "As", "As", "As", "As", "Mo", "Mo", "Mo", "Mo", "Mo", "Mo", "Mo", "Mo", "B", "B", "B", "B", "B", "B", "B", "B", "B", "B", "B", "B", "B", "B", "B", "Mo", "Mo", "Mo", "Mo", "Mo", "Mo", "Mo", "Mo", "Mo", "Mo", "Mo", "Mo", "Mo", "Mo", "Mo", "Mo", "B", "B", "B", "B", "B", "B", "B", "B", "B", "B", "B", "B", "B", "B", "B", "B", "Mo", "Mo", "Mo", "Mo", "Mo", "Mo", "Mo", "Mo", "Mo", "Mo", "Mo", "Mo", "Mo", "Mo", "Mo", "Mo", "B", "B", "B", "B", "B", "B", "B", "B", "B", "B", "B", "B", "B", "B", "B", "B", "Mo", "Mo", "Mo", "Mo", "Mo", "Mo", "Mo", "Mo"], "cartesian_positions_angstrom": [[-3.516, 2.512, -15.481], [-4.516, 5.501, -15.481], [-0.509, 3.5, -15.473], [-7.523, 4.511, -15.472], [-2.512, 9.534, -15.47], [-1.507, 6.504, -15.471], [-5.528, 8.526, -15.462], [1.512, 7.515, -15.46], [-1.513, 1.5, -14.797], [-6.521, 6.511, -14.796], [-0.521, 8.526, -14.794], [-3.498, 7.509, -14.791], [-5.528, 3.516, -14.745], [0.494, 5.489, -14.749], [-2.505, 4.493, -14.744], [-4.512, 10.548, -14.746], [-0.003, 1.999, -13.851], [1.003, 9.0, -13.842], [-5.022, 7.038, -13.842], [-4.017, 4.005, -13.801], [2.004, 6.013, -13.76], [-2.977, 11.055, -13.753], [-1.044, 4.983, -13.753], [-2.011, 8.019, -13.75], [-0.012, 6.978, -13.097], [-4.006, 9.062, -13.094], [-0.98, 10.028, -13.067], [-3.039, 6.01, -13.064], [-5.984, 5.083, -13.052], [-2.045, 2.928, -13.05], [3.076, 8.039, -13.023], [0.937, 3.991, -13.024], [0.791, 8.876, -11.586], [-4.807, 7.161, -11.583], [-4.015, 4.001, -11.552], [0.001, 2.004, -11.453], [-4.287, 10.534, -11.051], [0.27, 5.506, -11.05], [-2.022, 5.968, -10.401], [-1.991, 10.082, -10.401], [-1.916, 1.991, -9.809], [-6.118, 6.034, -9.801], [2.005, 6.016, -9.519], [-2.007, 8.026, -8.832], [-2.058, 4.105, -8.595], [-5.97, 3.92, -8.593], [2.026, 8.095, -8.296], [-6.041, 7.956, -8.291], [-3.888, 7.986, -7.155], [-0.126, 8.067, -7.155], [-4.013, 4.012, -7.118], [-7.932, 3.994, -7.048], [-0.099, 4.031, -7.045], [-0.028, 10.042, -5.69], [-3.986, 6.01, -5.689], [-3.984, 9.986, -5.692], [-0.0, 2.005, -5.66], [-0.03, 6.067, -5.692], [2.007, 6.021, -4.257], [-2.007, 2.007, -4.257], [-2.007, 6.021, -4.257], [-2.007, 10.034, -4.257], [-6.021, 6.021, -4.257], [2.007, 8.028, -2.838], [-2.007, 4.014, -2.838], [-2.007, 8.028, -2.838], [-6.021, 4.014, -2.838], [2.007, 4.014, -2.838], [-4.014, 8.028, -1.419], [4.014, 8.028, -1.419], [0.0, 4.014, -1.419], [0.0, 8.028, -1.419], [-4.014, 4.014, -1.419], [-4.014, 10.034, 0.0], [0.0, 2.007, 0.0], [0.0, 6.021, 0.0], [-4.014, 2.007, 0.0], [-4.014, 6.021, 0.0], [-2.007, 6.021, 1.419], [-2.007, 10.034, 1.419], [-6.021, 6.021, 1.419], [2.007, 6.021, 1.419], [-2.007, 2.007, 1.419], [-2.007, 8.028, 2.838], [-6.021, 4.014, 2.838], [2.007, 4.014, 2.838], [2.007, 8.028, 2.838], [-2.007, 4.014, 2.838], [0.0, 4.014, 4.257], [0.0, 8.028, 4.257], [-4.014, 4.014, 4.257], [-4.014, 8.028, 4.257], [0.0, 0.0, 4.257], [-0.006, 6.022, 5.659], [-4.004, 2.035, 5.69], [-4.049, 5.988, 5.696], [-3.97, 10.065, 5.69], [-0.01, 1.978, 5.688], [2.02, 6.125, 7.038], [-2.018, 5.918, 7.067], [-2.008, 2.019, 7.122], [-6.057, 5.888, 7.143], [-1.97, 10.154, 7.151], [1.941, 4.031, 8.262], [-1.939, 8.01, 8.309], [2.09, 8.084, 8.588], [-2.062, 3.96, 8.621], [-6.023, 4.008, 8.824], [-4.033, 8.043, 9.51], [-0.014, 7.952, 9.827], [0.081, 4.054, 9.828], [-3.962, 4.003, 10.383], [-0.054, 0.029, 10.381], [-4.569, 9.777, 11.036], [-3.587, 6.311, 11.054], [-0.065, 6.029, 11.442], [-2.051, 1.994, 11.57], [-1.212, 9.259, 11.581], [1.028, 2.914, 11.778], [-2.058, 6.967, 13.012], [1.928, 5.131, 13.019], [0.871, 8.07, 13.034], [-4.06, 2.99, 13.069], [-0.058, 0.997, 13.067], [-1.037, 4.023, 13.074], [-3.119, 10.046, 13.089], [-5.026, 5.973, 13.099], [2.921, 7.074, 13.733], [-3.05, 4.984, 13.74], [-6.088, 4.016, 13.748], [-4.107, 8.024, 13.75], [-2.043, 2.018, 13.799], [-1.092, 9.029, 13.822], [-0.068, 6.024, 13.84], [-3.566, 6.523, 14.737], [2.442, 8.538, 14.74], [-4.606, 9.531, 14.744], [-2.549, 3.518, 14.756], [0.435, 4.519, 14.759], [-1.562, 10.552, 14.78], [-6.591, 5.492, 14.778], [-0.563, 7.536, 14.783], [-5.611, 7.517, 15.407], [-0.527, 2.528, 15.431], [-2.575, 8.525, 15.445], [1.44, 6.547, 15.46], [0.446, 9.535, 15.462], [-4.559, 4.507, 15.465], [-3.584, 11.526, 15.466], [-1.574, 5.537, 15.471], [-0.563, 7.537, 17.243], [0.438, 4.518, 17.231], [-4.586, 9.524, 17.225], [-3.59, 6.531, 17.225], [-2.552, 3.509, 17.229], [2.452, 8.546, 17.228], [-6.584, 5.522, 17.228], [-1.566, 10.537, 17.239], [-1.572, 5.526, 17.925], [-0.555, 2.513, 17.918], [-5.59, 7.525, 17.91], [-4.574, 4.515, 17.926], [0.443, 9.538, 17.927], [1.444, 6.528, 17.922], [-3.576, 11.536, 17.925], [-2.576, 8.531, 17.92], [-0.063, 6.026, 18.954], [0.942, 3.013, 18.95], [-4.081, 8.029, 18.947], [-3.073, 5.021, 18.946], [-2.065, 2.011, 18.954], [2.948, 7.026, 18.945], [-6.083, 4.014, 18.954], [-1.067, 9.036, 18.957], [-2.074, 7.03, 19.637], [-1.065, 4.018, 19.638], [1.946, 5.021, 19.636], [-5.079, 6.026, 19.635], [-4.072, 3.014, 19.639], [0.945, 8.035, 19.64], [-0.062, 1.008, 19.637], [-3.076, 10.035, 19.637], [-0.061, 6.026, 21.412], [0.943, 3.012, 21.414], [-4.076, 8.029, 21.413], [-3.072, 5.022, 21.413], [-2.065, 2.009, 21.416], [2.95, 7.029, 21.413], [-6.082, 4.018, 21.414], [-1.063, 9.034, 21.414], [-2.069, 7.026, 22.099], [-1.066, 4.015, 22.1], [1.944, 5.019, 22.099], [-5.08, 6.022, 22.101], [-4.075, 3.012, 22.101], [0.942, 8.03, 22.102], [-0.061, 1.005, 22.104], [-3.071, 10.037, 22.1], [-1.568, 5.519, 23.128], [-0.562, 2.509, 23.135], [-5.581, 7.527, 23.131], [-4.576, 4.516, 23.13], [0.441, 9.534, 23.131], [1.445, 6.524, 23.131], [-3.573, 11.541, 23.134], [-2.569, 8.531, 23.128], [-0.562, 7.525, 23.818], [0.44, 4.519, 23.812], [-4.572, 9.533, 23.812], [-3.571, 6.526, 23.819], [-2.569, 3.513, 23.817], [2.448, 8.53, 23.82], [-6.579, 5.52, 23.82], [-1.563, 10.539, 23.817]]}, "structure_relaxed_in_r2scan": {"lattice_angstrom": [[4.014, 8.028, 0.0], [-8.028, 4.014, 0.0], [1.943, 3.019, 41.09]], "species": ["Mo", "Mo", "Mo", "Mo", "Mo", "Mo", "Mo", "Mo", "B", "B", "B", "B", "B", "B", "B", "B", "B", "B", "B", "B", "B", "B", "B", "B", "Mo", "Mo", "Mo", "Mo", "Mo", "Mo", "Mo", "Mo", "As", "As", "As", "As", "As", "As", "Al", "Al", "Al", "Al", "Al", "As", "As", "As", "As", "As", "Al", "Al", "Al", "Al", "Al", "As", "As", "As", "As", "As", "Al", "Al", "Al", "Al", "Al", "As", "As", "As", "As", "As", "Al", "Al", "Al", "Al", "Al", "As", "As", "As", "As", "As", "Al", "Al", "Al", "Al", "Al", "As", "As", "As", "As", "As", "Al", "Al", "Al", "Al", "Al", "As", "As", "As", "As", "As", "Al", "Al", "Al", "Al", "Al", "As", "As", "As", "As", "As", "Al", "Al", "Al", "Al", "Al", "As", "As", "As", "As", "As", "As", "Mo", "Mo", "Mo", "Mo", "Mo", "Mo", "Mo", "Mo", "B", "B", "B", "B", "B", "B", "B", "B", "B", "B", "B", "B", "B", "B", "B", "Mo", "Mo", "Mo", "Mo", "Mo", "Mo", "Mo", "Mo", "Mo", "Mo", "Mo", "Mo", "Mo", "Mo", "Mo", "Mo", "B", "B", "B", "B", "B", "B", "B", "B", "B", "B", "B", "B", "B", "B", "B", "B", "Mo", "Mo", "Mo", "Mo", "Mo", "Mo", "Mo", "Mo", "Mo", "Mo", "Mo", "Mo", "Mo", "Mo", "Mo", "Mo", "B", "B", "B", "B", "B", "B", "B", "B", "B", "B", "B", "B", "B", "B", "B", "B", "Mo", "Mo", "Mo", "Mo", "Mo", "Mo", "Mo", "Mo"], "cartesian_positions_angstrom": [[-3.512, 2.513, -15.503], [-4.517, 5.503, -15.502], [-0.506, 3.501, -15.481], [-7.522, 4.514, -15.48], [-2.496, 9.531, -15.478], [-1.518, 6.512, -15.477], [-5.534, 8.512, -15.477], [1.519, 7.53, -15.476], [-1.511, 1.511, -14.787], [-6.518, 6.503, -14.786], [-0.523, 8.528, -14.781], [-3.492, 7.514, -14.782], [-5.523, 3.516, -14.738], [0.497, 5.498, -14.743], [-2.506, 4.5, -14.739], [-4.512, 10.545, -14.743], [-0.001, 2.0, -13.852], [1.0, 9.008, -13.842], [-5.015, 7.036, -13.841], [-4.014, 4.008, -13.8], [2.006, 6.014, -13.776], [-2.986, 11.044, -13.75], [-1.029, 4.999, -13.75], [-2.007, 8.021, -13.75], [-0.019, 6.972, -13.101], [-3.994, 9.071, -13.1], [-1.002, 10.024, -13.066], [-3.013, 6.018, -13.066], [-5.979, 5.056, -13.052], [-2.05, 2.961, -13.053], [3.062, 8.023, -13.027], [0.951, 4.006, -13.028], [0.812, 8.855, -11.586], [-4.825, 7.188, -11.585], [-4.015, 4.007, -11.483], [-0.001, 2.001, -11.442], [-4.269, 10.542, -11.028], [0.25, 5.502, -11.028], [-2.036, 5.968, -10.365], [-1.98, 10.076, -10.371], [-1.919, 2.029, -9.824], [-6.113, 5.993, -9.822], [2.004, 6.017, -9.518], [-2.007, 8.024, -8.82], [-2.053, 4.111, -8.576], [-5.978, 3.909, -8.579], [2.011, 8.117, -8.308], [-6.026, 7.933, -8.307], [-3.888, 7.987, -7.145], [-0.126, 8.064, -7.144], [-4.016, 4.012, -7.105], [-7.948, 3.995, -7.05], [-0.081, 4.028, -7.049], [-0.026, 10.04, -5.679], [-3.989, 6.012, -5.679], [-3.99, 9.989, -5.688], [-0.0, 2.005, -5.658], [-0.024, 6.063, -5.688], [2.007, 6.021, -4.257], [-2.007, 2.007, -4.257], [-2.007, 6.021, -4.257], [-2.007, 10.034, -4.257], [-6.021, 6.021, -4.257], [2.007, 8.028, -2.838], [-2.007, 4.014, -2.838], [-2.007, 8.028, -2.838], [-6.021, 4.014, -2.838], [2.007, 4.014, -2.838], [-4.014, 8.028, -1.419], [4.014, 8.028, -1.419], [0.0, 4.014, -1.419], [0.0, 8.028, -1.419], [-4.014, 4.014, -1.419], [-4.014, 10.034, 0.0], [0.0, 2.007, 0.0], [0.0, 6.021, 0.0], [-4.014, 2.007, 0.0], [-4.014, 6.021, 0.0], [-2.007, 6.021, 1.419], [-2.007, 10.034, 1.419], [-6.021, 6.021, 1.419], [2.007, 6.021, 1.419], [-2.007, 2.007, 1.419], [-2.007, 8.028, 2.838], [-6.021, 4.014, 2.838], [2.007, 4.014, 2.838], [2.007, 8.028, 2.838], [-2.007, 4.014, 2.838], [0.0, 4.014, 4.257], [0.0, 8.028, 4.257], [-4.014, 4.014, 4.257], [-4.014, 8.028, 4.257], [0.0, 0.0, 4.257], [-0.005, 6.023, 5.655], [-4.004, 2.033, 5.677], [-4.042, 5.994, 5.688], [-3.965, 10.059, 5.681], [-0.011, 1.982, 5.678], [2.024, 6.11, 7.031], [-2.014, 5.937, 7.07], [-2.01, 2.021, 7.112], [-6.051, 5.89, 7.126], [-1.965, 10.156, 7.141], [1.942, 4.023, 8.261], [-1.899, 8.027, 8.321], [2.096, 8.073, 8.566], [-2.076, 3.971, 8.606], [-6.023, 4.013, 8.801], [-4.016, 8.058, 9.499], [0.034, 7.952, 9.858], [0.058, 4.044, 9.81], [-3.981, 3.998, 10.36], [-0.057, 0.044, 10.334], [-4.581, 9.799, 11.019], [-3.59, 6.302, 11.025], [-0.064, 6.004, 11.429], [-2.052, 1.988, 11.496], [-1.245, 9.244, 11.577], [1.037, 2.893, 11.733], [-2.076, 6.968, 13.021], [1.936, 5.115, 13.028], [0.895, 8.066, 13.029], [-4.078, 3.006, 13.062], [-0.066, 0.987, 13.074], [-1.05, 4.002, 13.07], [-3.125, 10.058, 13.096], [-5.03, 5.97, 13.092], [2.927, 7.059, 13.721], [-3.065, 4.99, 13.716], [-6.093, 4.028, 13.754], [-4.117, 8.015, 13.767], [-2.034, 2.019, 13.805], [-1.087, 9.033, 13.83], [-0.066, 6.013, 13.847], [-3.574, 6.517, 14.726], [2.435, 8.532, 14.735], [-4.601, 9.538, 14.737], [-2.562, 3.518, 14.743], [0.434, 4.486, 14.744], [-1.567, 10.564, 14.772], [-6.603, 5.522, 14.757], [-0.556, 7.527, 14.771], [-5.632, 7.524, 15.438], [-0.527, 2.533, 15.463], [-2.572, 8.513, 15.457], [1.433, 6.527, 15.47], [0.45, 9.528, 15.481], [-4.583, 4.51, 15.47], [-3.586, 11.551, 15.47], [-1.573, 5.514, 15.475], [-0.565, 7.528, 17.238], [0.434, 4.515, 17.23], [-4.583, 9.533, 17.223], [-3.588, 6.523, 17.221], [-2.565, 3.505, 17.23], [2.446, 8.541, 17.23], [-6.589, 5.518, 17.233], [-1.57, 10.544, 17.238], [-1.575, 5.522, 17.932], [-0.557, 2.512, 17.929], [-5.591, 7.526, 17.922], [-4.58, 4.514, 17.933], [0.436, 9.536, 17.931], [1.441, 6.529, 17.932], [-3.578, 11.54, 17.934], [-2.578, 8.53, 17.923], [-0.064, 6.022, 18.955], [0.939, 3.014, 18.952], [-4.083, 8.029, 18.942], [-3.077, 5.019, 18.95], [-2.069, 2.01, 18.957], [2.944, 7.026, 18.95], [-6.086, 4.015, 18.962], [-1.07, 9.034, 18.955], [-2.076, 7.03, 19.643], [-1.071, 4.013, 19.645], [1.944, 5.018, 19.647], [-5.082, 6.024, 19.645], [-4.078, 3.009, 19.649], [0.937, 8.037, 19.65], [-0.066, 1.008, 19.645], [-3.073, 10.032, 19.643], [-0.07, 6.022, 21.426], [0.935, 3.01, 21.433], [-4.074, 8.031, 21.43], [-3.076, 5.018, 21.426], [-2.068, 2.011, 21.432], [2.95, 7.029, 21.43], [-6.088, 4.014, 21.43], [-1.07, 9.034, 21.427], [-2.072, 7.027, 22.11], [-1.067, 4.014, 22.115], [1.942, 5.019, 22.115], [-5.084, 6.023, 22.119], [-4.079, 3.013, 22.113], [0.94, 8.029, 22.121], [-0.064, 1.005, 22.126], [-3.075, 10.04, 22.112], [-1.572, 5.519, 23.137], [-0.565, 2.509, 23.147], [-5.583, 7.528, 23.144], [-4.58, 4.518, 23.141], [0.436, 9.537, 23.142], [1.44, 6.524, 23.144], [-3.578, 11.544, 23.146], [-2.572, 8.535, 23.138], [-0.572, 7.529, 23.842], [0.435, 4.518, 23.838], [-4.578, 9.534, 23.838], [-3.572, 6.528, 23.844], [-2.574, 3.518, 23.84], [2.44, 8.535, 23.849], [-6.584, 5.52, 23.849], [-1.568, 10.535, 23.84]]}}], "notes_on_the_results": {"notes": ["in cell 1 the two interfaces together are rich in the semiconductor's anions, as the search could choose among a face's endings and add atoms; a real contact with fewer to draw on could have another barrier", "the search could add or remove atoms at the chemical potentials given, as if from a reservoir, and the interface energy includes what that gained; had the two crystals been their only source, with pure elements left over, the same cells would give 2.56 J/m², or less if those elements reacted in turn"]}, "run_times": ["structure search with the learned potential PET-MAD, 3 runs (214 to 306 atoms): 1,226 to 1,826 s each on 16 vCPUs (AMD EPYC).", "r²SCAN relaxation in our DFT code (214 atoms): 429 s on 16 vCPUs (Intel Xeon).", "r²SCAN single point in our DFT code (214 atoms): 434 s on 60 vCPUs (AMD EPYC)."]}